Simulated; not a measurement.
{"formula": "CoP2", "space_group": "P2_1/c", "property": "point defect", "of": {"defect": "O on P's site", "site": ["P", "4e", 0.3424, 0.6262, 0.1327]}, "method": {"name": "r²SCAN supercell at one k-point, searched from several starting structures in PBEsol, corrected for its size, and set against HSE06's band edges", "program": "VASP 6.6.1, with our DFT code for the band edges and the permittivity, and pydefect 0.10.1 for the correction"}, "notes": ["Aligned by the mean electrostatic potential, HSE06's valence-band top lies 0.35 eV below r²SCAN's, and its conduction-band bottom 0.12 eV below r²SCAN's, whose gap is 0.54 eV with the supercell's settings. Unless it is said below, a deep level stays put while those edges move, so its depth changes by that edge's shift.", "O₂ is taken as no richer than at 1000 K and 1 bar, and all else is at 0 K.", "Only the nearest neighbours are listed, so longer bonds may be left out. HSE06 may make the gap of a non-magnetic compound of Co far too wide, as it does pyrite's by over 1 eV, so levels may lie nearer one edge or both than is given. The edges' error also passes into the formation energies of charged states, and of those with a shallow or localised carrier."], "caution": "Some of these results are doubtful; see the notes after them.", "values": {"host_band_gap_eV": 0.77, "stable_charges": [1, 0], "transition_levels": [{"charges": "+1/0", "above_valence_band_eV": 0.54, "below_conduction_band_eV": 0.23}], "formation_energy_with_fermi_level_at_valence_band_top_eV": {"+1": 1.49, "0": 2.02}, "formation_energy_with_fermi_level_in_mid_gap_eV": 1.87, "growth_for_these_energies": {"favours_the_defect": "most", "chemical_potentials_from_elements_at_0_K_eV": {"O": -2.89, "P": -0.55}, "in_equilibrium_with": ["solid CoP from the Materials Project", "solid CoP₂O₆ from the Materials Project"]}, "unpaired_electrons": {"+1": 0, "0": 1}, "capture_of_a_carrier": {"charge_before": 0, "captures": "hole", "zero_phonon_line_eV": 0.54, "relaxation_energy_eV": 0.14, "mean_phonon_energy_meV": 32, "huang_rhys_factor": 4.3, "classical_barrier_to_nonradiative_capture_eV": 0.29, "emission_peak_if_radiative_eV": 0.4, "emission_width_at_300_K_eV": 0.21}}, "structure": {"cell": {"a": 5.519, "b": 5.523, "c": 5.586, "beta": 114.34}, "sites": [["Co", "4e", 0.2279, 0.0019, 0.2123], ["P", "4e", 0.1607, 0.1279, 0.8187], ["P", "4e", 0.3424, 0.6262, 0.1327]], "relaxed_in": "r²SCAN", "starting_structure": "a measured one from the Crystallography Open Database"}, "ground_state": {"method": "r²SCAN", "program": "our DFT code", "energy_above_hull_meV_per_atom": 0, "magnetic_order": "none"}, "notes_on_the_results": {"notes": ["Charges from +1 to −1 were calculated, in a supercell of 72 atoms whose images lie 10.2 Å apart. There, at one mean-value k-point, away from Γ, VASP relaxed 13 defect structures with PBEsol, and then, with r²SCAN, the best at each charge that the defect held. A relaxation stops, often at its first step in the second functional, once it is predicted to gain under 4 meV more in the first or 8 meV in the second, and that gain is counted. One that runs out of steps may have up to 50 meV left. The size correction (after Kumagai and Oba) uses a static permittivity of 27 to 34 by axis. Of two sites it is on the one that is lowest at a charge of +1, by 0.10 eV in PBEsol. Its other charges were started only there, and on another site its levels may differ.", "At a charge of +1, it has 1 P at 1.66 Å and 3 Co at 2.35 to 2.42 Å, where P had 1 P at 2.22 Å and 3 Co at 2.27 Å, and lies 0.4 Å off the site. At a charge of 0, with one unpaired electron and 58% of the atoms' spin on one Co, it has 1 P at 1.63 Å and 2 Co at 2.25 to 2.41 Å, where P had 1 P at 2.22 Å and 3 Co at 2.27 Å (of which 1 Co is now 2.63 Å away), and lies 0.4 Å off the site.", "At a charge of 0 the defect can capture a hole from the valence-band top, which frees 0.54 eV. The atoms then move, by 1.4 amu^½ Å in mass-weighted distance, and give 0.14 eV to phonons, so the emission peaks at 0.40 eV. Of that relaxation, 0.02 eV is the correction for the cell's size, mostly for the ions' polarisation beyond it. The motion and its forces are only those within the cell. By the forces that set off that motion, the phonons' mean energy is 32 meV, and so the Huang–Rhys factor is 4.3. That makes the band 0.16 eV wide at half its height in the cold, and 0.21 eV at 300 K. The two states' parabolas cross 0.29 eV up, which is the classical barrier to capture without light. Any error in HSE06's gap passes into these energies. Stiff modes rule the phonons' mean energy, so the Huang–Rhys factor is a lower bound. In our tests in GaN, this method's emission peaks were 0.15 to 0.9 eV too low.", "At a charge of −1 the extra electrons spread widely from each of the search's usual starting structures that settled in PBEsol, whose conduction band lies too low. So four distorted starting structures were relaxed again at a k-point where that band lies 0.16 eV higher. The lowest structure that kept those electrons localised gave no such state back at the usual k-point, with its atoms held. A DX centre isn't ruled out.", "These further numbers aren't settled. A state at a charge of −1 isn't counted, since a carrier is too loosely held for this method to be trusted on its energy. If it is counted, then by r²SCAN's own states, at +1, 0 and −1, (0/−1) lies 0.10 eV below the conduction-band bottom. A carrier in a wide orbital is counted from its band edge there, and moves with it from r²SCAN to HSE06. The energy of so spread an electron depends on the cell. At its one k-point, the perfect crystal's lowest empty level lies 0.03 eV above the conduction-band bottom.", "The remaining notes are on the crystal's structure and ground state.", "Learned potentials relaxed some other structures of this formula and put them higher, and DFT didn't calculate them, so one may still be lower.", "At its size, the gap in r²SCAN is typically 20 to 40% too narrow, by our tests, and can be under half the real one."], "on_the_method": {"known_error": "Twenty donors' levels were 0.15 eV from measured ones on average, but the seven deeper than 0.1 eV were 0.4 off and the worst 1.4; formation energies were 0.5 eV off for Schottky and Frenkel pairs, nearly all in halides, and a like calculation of neutral oxygen vacancies was 0.8 eV off."}}, "run_times": {"this_property": ["Our DFT code, r²SCAN single point (12 atoms, 60 k-points): 7 s on 4 vCPUs (AMD EPYC).", "Our DFT code, HSE06 single point with band energies (12 atoms, 90 k-points, bands at 9 k-points): 2.9 min on 16 vCPUs (AMD EPYC).", "Our DFT code, r²SCAN single point with band energies (12 atoms, 144 k-points, bands at 4 k-points): 14 s on 4 vCPUs (AMD EPYC).", "Our DFT code, r²SCAN DFPT Γ-point phonons, permittivity and Born charges with their ground state (12 atoms, 252 k-points, further k-points of its own for the field's response): 74 s on 16 vCPUs (AMD EPYC).", "pydefect, finite-size charge corrections, 16 runs: 2 to 3 s each on 4 vCPUs, summing to 34 s.", "Its runs, timed or not, include those on the perfect crystal, and any on an element, but not those behind its hull of competing phases."]}}